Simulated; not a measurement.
{"formula": "Ba2MnS4", "space_group": "Pnma", "property": "electric field gradients and quadrupole couplings", "method": {"name": "r²SCAN+rVV10", "program": "dft", "known_error": "In our tests on 74 crystals, none a known magnet or with a U, 83 quadrupole couplings lay typically 10% from the measured ones, but small ones can be far off, and in four salts with nearly degenerate d orbitals Fe's Mössbauer splittings were mostly 1.6 to 3 times too large."}, "notes": ["The gradients are for atoms at rest. Vzz is the tensor's principal value of largest size. A coupling is the size of eQVzz/h, for the isotope's tabulated quadrupole moment Q (Stone, IAEA, INDC(NDS)-0833, 2021). A site's number counts its element's sites in the structure's order.", "The gradients are those of the magnetic state, whose order, uneven filling of the orbitals or slight distortion can give a site a gradient or an asymmetry that the structure's symmetry forbids. Where it makes a site's atoms differ, the largest is given. An NQR line leaves out the hyperfine field of that order, which would split it.", "The remaining notes are on the crystal's structure and ground state.", "Without a U, r²SCAN+rVV10 can turn an insulating sulfide or selenide with moments into a metal, as r²SCAN did GaV₄S₈ in our tests, though most such metals had no gap in HSE06 either.", "r²SCAN+rVV10 can give a metal moments that are too large, or that the real one lacks, and can choose the wrong order."], "structure": {"cell": {"a": 9.066, "b": 6.608, "c": 11.957}, "sites": [["Ba", "4c", 0.0198, 0.25, 0.1658], ["Ba", "4c", 0.3707, 0.25, 0.903], ["Mn", "4c", 0.2741, 0.25, 0.5718], ["S", "4c", 0.0129, 0.25, 0.8933], ["S", "4c", 0.1828, 0.25, 0.4037], ["S", "8d", 0.1736, 0.5118, 0.6455]], "relaxed_in": "r²SCAN+rVV10", "starting_structure": "a calculated one from the Alexandria database"}, "values": {"sites": {"Ba1": {"Vzz_1e21_V_per_m2": -5.66, "asymmetry": 0.43, "isotope": "137Ba", "quadrupole_coupling_size_MHz": 32.3, "highest_NQR_line_MHz": 16.6}, "Ba2": {"Vzz_1e21_V_per_m2": 5.38, "asymmetry": 0.11, "isotope": "137Ba", "quadrupole_coupling_size_MHz": 30.7, "highest_NQR_line_MHz": 15.4}, "Mn": {"Vzz_1e21_V_per_m2": -4.07, "asymmetry": 0.57, "Vzz_axis": "towards a neighbouring S", "isotope": "55Mn", "quadrupole_coupling_size_MHz": 32.5, "highest_NQR_line_MHz": 9.23}, "S1": {"Vzz_1e21_V_per_m2": 2.85, "asymmetry": 0.08, "isotope": "33S", "quadrupole_coupling_size_MHz": 4.78, "highest_NQR_line_MHz": 2.39}, "S2": {"Vzz_1e21_V_per_m2": 5.78, "asymmetry": 0.11, "isotope": "33S", "quadrupole_coupling_size_MHz": 9.69, "highest_NQR_line_MHz": 4.86}, "S3": {"Vzz_1e21_V_per_m2": 7.23, "asymmetry": 0.39, "isotope": "33S", "quadrupole_coupling_size_MHz": 12.1, "highest_NQR_line_MHz": 6.22}}}, "ground_state": {"method": "r²SCAN+rVV10", "program": "dft", "energy_above_hull_meV_per_atom": 61, "magnetic_order": "ferromagnetic"}, "notes_on_the_results": {"notes": ["By Löwdin's projections, Mn's d orbitals hold 5.51 electrons, and dxy + dx²−y² − (dxz + dyz)/2 − dz² is −0.05, with z along the axis of Vzz. These counts move charge from anions to cations, so they compare only between sites with like neighbours, and to about 0.03 electron. A positive imbalance makes Vzz more positive, but uneven p orbitals, which aren't counted, often outweigh it.", "At Ba1, Ba2, S1, S2 and S3, a coarser mesh of k-points may change the gradient by up to a quarter, or by 0.04 × 10²¹ V/m² where it is small."]}, "run_times": {"this_property": ["r²SCAN+rVV10 single point with electric field gradients, 2 runs (28 atoms, spin-polarised): 73 s (80 k-points) and 93 s (144 k-points) on 16 vCPUs (AMD EPYC).", "r²SCAN+rVV10 single point (28 atoms, 160 k-points, spin-polarised): 2.4 min on 16 vCPUs (AMD EPYC).", "Together these used 82 vCPU-minutes."]}}